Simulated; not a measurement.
{"fragment": "Al(CH3)Cl2", "formula": "AlCH3Cl2", "face": "Al₃Ti(110)", "about": "Part of a network of reactions for the thermal atomic layer deposition of Al3Ti on itself. The slab was cut from the crystal at rev-vdW-DF2's lattice (a = 3.833, c = 8.610 Å), and is 8.1 Å thick, with its lowest 57% of atoms held and Al outermost. In rev-vdW-DF2 it had the lowest surface energy of 23 endings of 9 low-index faces that aren't polar, each in its smallest cell, at chemical potentials midway between those of the film's equilibria with its two neighbouring solids. In rev-vdW-DF2's tests of this slab with Cl, CO and an adatom, a finer k-mesh than the energies' moved an energy of adsorption by up to 0.03 eV (1.9%), a wider cell (where the site was the same) by 0.007 eV (0.5%), and more held layers by 0.07 eV (4.5%), where the percentages are of those energies' mean size.", "method": "Plane-wave PAW DFT. rev-vdW-DF2 made the structures and vibrations, from starts that learned potentials proposed, and r²SCAN+rVV10, optB88-vdW and RPBE are single points on those structures. optB88-vdW is close kin to rev-vdW-DF2, so their agreement shows little, and RPBE has no dispersion, so it binds large fragments too weakly. A star marks what is adsorbed. Each fragment is alone in its cell on a clean face, where a film that grows is crowded and rough. Energies are electronic, with no zero-point energy unless they say so. The slab is Al66Ti18, with its lowest 48 atoms held, in a cell of 1.40 nm² by 25 Å, with a dipole correction. Its k-mesh is 2×2 shifted for structures and 3×3 shifted for energies, which are extrapolated from a Gaussian smearing of 0.2 eV. Each energy had a search for lower electronic states. rev-vdW-DF2's also tested for a magnet, and the other methods have spin only where it found one. Free molecules and solids were relaxed in rev-vdW-DF2 too, in cells and meshes of their own, and each method has one cutoff for them and the slab. Atoms count as bonded within 1.22 times the sum of their covalent radii plus 0.1 Å, and hollows of different stacking aren't told apart. Wavenumbers are with the slab held still, so by the reduced mass the stretch of a bond to one of its atoms is too low, by up to about half where that atom is much the lighter.", "search": "The learned potential PET-MAD relaxed 112 starts, which were made by docking it at random sites. It then tried 64 changes to the lowest. Another learned potential relaxed 144 more starts. DFT relaxed 3 of the proposed structures.", "known_errors": ["Against 9 binding energies of H, O and small molecules on Ru, Rh and Ir, derived from measurements, the mean absolute error was 0.33 eV (29% of the mean size) in rev-vdW-DF2, 0.49 (43%) in r²SCAN+rVV10, 0.33 (29%) in optB88-vdW and 0.29 (25%) in RPBE. In rev-vdW-DF2, all of them were too strong. RPBE's error is mostly that of NH₃ and two alkanes, which it binds too weakly or not at all. In rev-vdW-DF2, 7 differences between them of over 0.2 eV (0.61 on average) were 25% off, and 100% had the right sign. So rev-vdW-DF2 missed our pass mark (0.2 eV and 25%, with differences under 50% off and 85% right in sign). Trends between faces are barely tested. No measured case had a halogen, a precursor or a large ligand, or was on Mo or a compound.", "In all 26 whole reactions that were checked against tabulated enthalpies (of metal halides, carbonyls and RuO₄), all four methods put the way from the gaseous precursor to the film too far uphill, by a mean 1.6 to 1.9 eV a molecule (47% to 57% of the mean size). Their spread doesn't show this error, and how it's shared among the steps is unknown.", "A random 75 early fragments were searched again, about three times as hard and from another seed. In rev-vdW-DF2 that found a state over 0.1 eV lower (3% of a mean formation energy) in 6 of them, by at most 0.8 eV. The larger ones among them had had about 50 to 65 starts on PET-MAD, where later ones have 112."], "first_starts_that_became_something_else_on_PET-MAD": {"Al(CH3)Cl* + Cl*": 3, "AlCl2* + CH3*": 1}, "adsorption_energy_eV": {"reaction": "Al(CH3)Cl2(g) → Al(CH3)Cl2*", "rev-vdW-DF2": -1.77, "r²SCAN+rVV10": -1.87, "optB88-vdW": -1.76, "RPBE": -0.94, "range": "0.93 eV, 59% of their mean size (0.11 eV without RPBE)", "signs": "agree"}, "formation_energy_eV": {"reaction": "Al(solid) + CH4(g) + 2 HCl(g) → Al(CH3)Cl2* + 1.5 H2(g)", "rev-vdW-DF2": -3.3, "r²SCAN+rVV10": -3.42, "optB88-vdW": -3.54, "RPBE": -2.36, "range": "1.18 eV, 37% of their mean size (0.24 eV without RPBE)", "signs": "agree"}, "desorption": {"about": "Whole, by detailed balance with an ideal gas, assuming that every collision sticks with no barrier, on 15 sites a nm². It may react sooner. The adsorbate's atoms vibrate harmonically on a rigid slab, with imaginary modes and those under 50 cm⁻¹ raised to that, which understates the entropy of what is loosely bound.", "°C": [200, 300, 400], "rev-vdW-DF2_zero_point_change_on_adsorbing_eV": -0.0, "free_energy_of_adsorption_at_10_Pa_eV": {"rev-vdW-DF2": [-0.47, -0.22, 0.04], "r²SCAN+rVV10": [-0.58, -0.32, -0.06], "optB88-vdW": [-0.46, -0.2, 0.05], "RPBE": [0.36, 0.62, 0.87]}, "log10_rate_constant_per_s": {"rev-vdW-DF2": [-1.2, 1.9, 4.1], "r²SCAN+rVV10": [-2.3, 1.0, 3.3], "optB88-vdW": [-1.0, 2.1, 4.2], "RPBE": [7.7, 9.3, 10.3], "range": [10.0, 8.3, 7.0], "range_without_RPBE": [1.3, 1.1, 0.9]}}, "in_rev-vdW-DF2": {"bonded": "Al to 4 Al and 1 Ti; Cl to 1 Al (×2)", "bonds_to_the_slab_Å": {"Al1–Ti(s)": [2.81], "Al1–Al(s)": [2.98, 2.98, 2.99, 3.0], "Cl6–Al(s)": [2.34], "Cl7–Al(s)": [2.34]}, "own_bonds_Å": {"Al1–C2": 1.98, "C2–H3": 1.1, "C2–H4": 1.1, "C2–H5": 1.1, "Al1–Cl6": 2.42, "Al1–Cl7": 2.42}, "bader_charge_e": -1.07, "bader_charges_e": {"Al1": 1.39, "C2": -0.69, "H3": 0.01, "H4": -0.01, "H5": -0.01, "Cl6": -0.87, "Cl7": -0.87}, "work_function_eV": {"clean": 4.3, "with_it": 4.64}, "d_band_centre_of_the_bonded_atoms_when_clean_eV": 1.23, "largest_move_of_a_slab_atom_Å": 0.13, "wavenumbers_cm-1": "33 55 62 88 116 133 158 158 184 205 270 276 601 638 646 1172 1388 1389 2920 2992 3002", "poses_and_their_eV_above_it_on_the_structures_mesh": [["Al to 4 Al and 1 Ti; Cl to 1 Al (×2)", 0.0], ["Al to 4 Al and 1 Ti; Cl to 1 Al (×2)", 0.18], ["Al to 3 Al and 1 Ti; C to 1 Al; Cl to 1 Al (×2)", 0.33]], "structure_Å": "Al1 0.00 0.00 1.56; C2 -1.41 -0.02 2.94; H3 -0.94 0.05 3.94; H4 -2.11 0.83 2.84; H5 -2.01 -0.94 2.91; Cl6 1.40 1.77 2.43; Cl7 1.41 -1.76 2.43; Ti(s) 0.08 0.00 -1.25; Al(s) -1.30 -2.15 -0.07; Al(s) 1.48 2.15 0.12; Al(s) 1.48 -2.15 0.12; Al(s) -1.29 2.16 -0.08"}, "run_times": ["a search for a fragment's poses with the learned potential PET-MAD (91 atoms): 341 s on 16 vCPUs (Intel Xeon).", "relaxations with a learned potential, and not DFT (91 atoms): 28 s on one shared H100.", "rev-vdW-DF2 relaxation of a slab, 4 runs (84 to 91 atoms): 22 to 274 s each on 16 vCPUs (AMD EPYC, Intel Xeon).", "rev-vdW-DF2 single point on a slab, with a search for lower electronic states, 3 runs (84 to 91 atoms): 16 to 306 s each on 16 vCPUs (AMD EPYC, Intel Xeon).", "r²SCAN+rVV10 single point on a slab, with a search for lower electronic states, 2 runs (84 to 91 atoms): 87 to 103 s each on 16 vCPUs (AMD EPYC).", "optB88-vdW single point on a slab, with a search for lower electronic states, 2 runs (84 to 91 atoms): 23 to 88 s each on 16 vCPUs (AMD EPYC, Intel Xeon).", "RPBE single point on a slab, with a search for lower electronic states, 2 runs (84 to 91 atoms): 21 to 49 s each on 16 vCPUs (AMD EPYC, Intel Xeon).", "rev-vdW-DF2 force constants of an adsorbate by finite differences in the DFT code, 2 runs (91 atoms): 333 to 529 s each on 16 vCPUs (AMD EPYC, Intel Xeon)."]}